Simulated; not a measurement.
{"material": "amorphous La₀.₇Ta₀.₃O₁.₈ on InP", "family": "amorphous insulators on silicon, germanium and other cubic channels", "design": {"channel": "InP", "host": "La", "guest": "Ta", "share": 0.3, "nitrogen": 0}, "what": "one periodic stack of amorphous La₀.₇Ta₀.₃O₁.₈ and InP(001), with two interfaces", "formula": "In48La32Ta14O95P40", "method": "A stack is periodic, with two abrupt interfaces on InP(001), and has no native oxide, interlayer, hydrogen or fixed charge. Both of the channel's faces end in In. The insulator has just enough extra anions to take the electrons of the faces' cut bonds. The insulator was melted and quenched between the faces by the learned potential PET-MAD, with every mass set to 25 u, under restraints that keep the channel whole, its back bonds free of anions, the anions apart and the film unpolarised. Then r²SCAN relaxed it for up to about eight steps at one k-point, with the channel's inner planes held, and lined up the two sides by the potentials at their atoms. The insulator's edges are medians over 6 cells of the glass alone, which PET-MAD quenched and r²SCAN relaxed. They are from PBE0 with 1/ε∞ of exact exchange, in one snapshot of PET-MAD's zero-point and 300 K vibrations. The channel's edges are HSE06's at r²SCAN's lattice, with the valence edge raised as spin–orbit coupling raises r²SCAN's. The code is our DFT code, but for the channel's lattice and spin–orbit shift and the glass's ε∞, which are VASP's.", "check_against_measurements": {"summary": "This method failed its check, against internal photoemission from one group on 12 channels and photoemission from seven groups on silicon. Between channels, a change in the insulator's conduction edge over the channel's valence edge was 0.68 eV off (root mean square), where 0.5 was allowed and predicting no change gives 0.70. A change of insulator was 0.69 eV off for electrons, against 0.64, and 0.87 for holes, against 0.92. Without silica, both were about twice as far off as predicting no change. Against internal photoemission, the conduction edges of insulators other than silica lay 0.5 eV too low on silicon, on average, and 0.5 eV too high on germanium. Barriers for holes were 0.7 eV too high on average, and Al₂O₃'s and HfO₂'s on silicon 0.9 to 2.3 eV too high. Nine of the alloy channels weren't compared, SiGe among them. The channel's gap, which the barrier for electrons subtracts, is unchecked, as are the density, the permittivity and the bonds.", "properties": {}}, "caveats": ["The potential feels no long-range field, and it sets where the ions near the interface end up, and so the interface's dipole. Melting eight pairs again in r²SCAN moved their mean barriers by up to 0.7 eV, and the standard errors leave that out.", "A stack has a gap if r²SCAN gives it over 0.3 eV at its one k-point. The others are averaged in, and the mean is unsound if they are the majority.", "By our own rule, a cell is partly crystallised if its cations' strongest Bragg peak is over half a perfect crystal's. Glassy ones have 0.15 to 0.4 of it, and some lie between.", "The hybrid's gaps of these glasses can miss those of real films by about 2 eV either way. Silica's is 9.9 eV against a measured 8.9 (Afanas'ev and Stesmans, 2000)."], "this_stack": {"electron_barrier_ev": 2.577, "hole_barrier_ev": 1.764, "r2scan_gap_at_one_k_point_ev": 1.781}, "mean_of_all_stacks": {"electron_barrier_ev": 2.581, "hole_barrier_ev": 1.76, "percent_with_a_gap": 100.0}, "partly_crystallised": false, "strongest_bragg_peak_of_the_cations": 0.296, "mean_atom_of_the_channel_faces": {"bonds_to_insulator_anions": 2.25, "bonds_to_insulator_cations": 0.0, "bonds_along_the_face": 0.0, "share_with_under_four_bonds": 0.0}, "largest_force_left_ev_angstrom": 0.079, "quench_ps": 13.8, "structure_from_learned_potential": {"lattice_angstrom": [[11.81, 0.0, 0.0], [0.0, 11.81, 0.0], [0.0, 0.0, 33.529]], "sites_fractional": [["In", 0.9869, 0.9816, 0.4298], ["In", 0.2202, 0.2115, 0.4379], ["In", 0.0404, 0.518, 0.433], ["In", 0.2705, 0.7492, 0.4511], ["In", 0.4917, 0.9891, 0.442], ["In", 0.7168, 0.2097, 0.4393], ["In", 0.5344, 0.5028, 0.4558], ["In", 0.7535, 0.7563, 0.4376], ["P", 0.1339, 0.3654, 0.3941], ["P", 0.3741, 0.1174, 0.3967], ["P", 0.1359, 0.8595, 0.3976], ["P", 0.3896, 0.6142, 0.4069], ["P", 0.6251, 0.3726, 0.4014], ["P", 0.8645, 0.1207, 0.3937], ["P", 0.6192, 0.8707, 0.3961], ["P", 0.8781, 0.6212, 0.3975], ["In", 0.9959, 0.2481, 0.3514], ["In", 0.2471, 0.995, 0.3523], ["In", 0.0013, 0.7487, 0.3521], ["In", 0.2598, 0.503, 0.3541], ["In", 0.4969, 0.2499, 0.3536], ["In", 0.7428, 0.9938, 0.3504], ["In", 0.4946, 0.7417, 0.3539], ["In", 0.7486, 0.4959, 0.3534], ["P", 0.125, 0.125, 0.3082], ["P", 0.375, 0.375, 0.3082], ["P", 0.125, 0.625, 0.3082], ["P", 0.375, 0.875, 0.3082], ["P", 0.625, 0.125, 0.3082], ["P", 0.875, 0.375, 0.3082], ["P", 0.625, 0.625, 0.3082], ["P", 0.875, 0.875, 0.3082], ["In", 0.0, 0.0, 0.2642], ["In", 0.25, 0.25, 0.2642], ["In", 0.0, 0.5, 0.2642], ["In", 0.25, 0.75, 0.2642], ["In", 0.5, 0.0, 0.2642], ["In", 0.75, 0.25, 0.2642], ["In", 0.5, 0.5, 0.2642], ["In", 0.75, 0.75, 0.2642], ["P", 0.125, 0.375, 0.2201], ["P", 0.375, 0.125, 0.2201], ["P", 0.125, 0.875, 0.2201], ["P", 0.375, 0.625, 0.2201], ["P", 0.625, 0.375, 0.2201], ["P", 0.875, 0.125, 0.2201], ["P", 0.625, 0.875, 0.2201], ["P", 0.875, 0.625, 0.2201], ["In", 0.0, 0.25, 0.1761], ["In", 0.25, 0.0, 0.1761], ["In", 0.0, 0.75, 0.1761], ["In", 0.25, 0.5, 0.1761], ["In", 0.5, 0.25, 0.1761], ["In", 0.75, 0.0, 0.1761], ["In", 0.5, 0.75, 0.1761], ["In", 0.75, 0.5, 0.1761], ["P", 0.125, 0.125, 0.1321], ["P", 0.375, 0.375, 0.1321], ["P", 0.125, 0.625, 0.1321], ["P", 0.375, 0.875, 0.1321], ["P", 0.625, 0.125, 0.1321], ["P", 0.875, 0.375, 0.1321], ["P", 0.625, 0.625, 0.1321], ["P", 0.875, 0.875, 0.1321], ["In", 0.996, 0.0077, 0.0876], ["In", 0.2448, 0.2538, 0.0876], ["In", 0.9977, 0.4996, 0.0873], ["In", 0.2487, 0.751, 0.0887], ["In", 0.5001, 0.0056, 0.0873], ["In", 0.7467, 0.2523, 0.0859], ["In", 0.4969, 0.5053, 0.0861], ["In", 0.7457, 0.7508, 0.088], ["P", 0.1167, 0.3723, 0.0409], ["P", 0.3794, 0.1411, 0.0433], ["P", 0.1315, 0.8867, 0.0462], ["P", 0.361, 0.626, 0.0411], ["P", 0.6256, 0.3828, 0.0398], ["P", 0.8739, 0.1283, 0.0384], ["P", 0.6208, 0.8753, 0.0421], ["P", 0.8736, 0.6279, 0.044], ["In", 0.0069, 0.2473, 0.9904], ["In", 0.2615, 0.0067, 0.0024], ["In", 0.0046, 0.7623, 0.0059], ["In", 0.2183, 0.511, 0.9947], ["In", 0.4575, 0.3016, 0.9976], ["In", 0.7762, 0.9676, 0.9997], ["In", 0.4658, 0.7751, 0.0014], ["In", 0.7622, 0.5057, 0.9944], ["O", 0.0411, 0.2261, 0.5376], ["La", 0.8529, 0.5785, 0.5975], ["Ta", 0.1109, 0.9386, 0.7001], ["La", 0.8358, 0.247, 0.7598], ["O", 0.3376, 0.0417, 0.5554], ["O", 0.6209, 0.6167, 0.7923], ["O", 0.4281, 0.8941, 0.8759], ["O", 0.8988, 0.636, 0.7934], ["La", 0.5198, 0.2677, 0.6549], ["La", 0.0903, 0.2031, 0.6712], ["O", 0.6221, 0.8531, 0.5193], ["O", 0.0955, 0.0954, 0.4575], ["O", 0.3838, 0.9771, 0.7863], ["O", 0.7452, 0.4072, 0.7138], ["O", 0.029, 0.25, 0.7965], ["La", 0.3325, 0.7573, 0.6695], ["O", 0.5483, 0.7161, 0.9499], ["O", 0.8893, 0.8927, 0.8263], ["O", 0.8887, 0.8573, 0.9718], ["O", 0.6665, 0.139, 0.8003], ["O", 0.9284, 0.2394, 0.6378], ["O", 0.1095, 0.6511, 0.9747], ["O", 0.0308, 0.8791, 0.7438], ["O", 0.0774, 0.4611, 0.775], ["Ta", 0.2999, 0.0439, 0.6124], ["O", 0.2968, 0.4194, 0.7679], ["La", 0.5671, 0.8037, 0.8345], ["O", 0.3973, 0.2886, 0.7093], ["O", 0.2585, 0.635, 0.8768], ["La", 0.671, 0.0111, 0.7188], ["O", 0.9408, 0.4737, 0.8655], ["O", 0.7609, 0.3426, 0.8152], ["La", 0.0776, 0.6046, 0.8306], ["O", 0.9991, 0.7005, 0.8869], ["Ta", 0.2233, 0.623, 0.5618], ["O", 0.2641, 0.7225, 0.521], ["La", 0.7169, 0.2461, 0.9537], ["O", 0.1437, 0.115, 0.9745], ["O", 0.9606, 0.3181, 0.7104], ["O", 0.8768, 0.3798, 0.97], ["O", 0.7355, 0.7571, 0.7063], ["O", 0.0682, 0.6511, 0.5708], ["O", 0.1144, 0.1364, 0.8638], ["O", 0.9901, 0.4344, 0.4845], ["O", 0.6822, 0.8961, 0.7851], ["O", 0.6373, 0.4675, 0.9463], ["La", 0.5231, 0.0222, 0.9232], ["Ta", 0.8337, 0.3476, 0.6695], ["O", 0.2441, 0.0372, 0.6702], ["O", 0.5145, 0.3912, 0.5029], ["O", 0.2048, 0.9075, 0.8285], ["La", 0.8686, 0.8268, 0.9013], ["O", 0.8766, 0.1148, 0.8378], ["O", 0.0663, 0.9321, 0.9123], ["O", 0.8561, 0.7592, 0.6302], ["O", 0.9186, 0.4786, 0.6556], ["La", 0.9458, 0.278, 0.8659], ["O", 0.0695, 0.8905, 0.5356], ["La", 0.0654, 0.5059, 0.7094], ["O", 0.2541, 0.5787, 0.6949], ["O", 0.7169, 0.3236, 0.6303], ["O", 0.368, 0.8983, 0.616], ["O", 0.7001, 0.9369, 0.6542], ["La", 0.6329, 0.5804, 0.7133], ["Ta", 0.9358, 0.3212, 0.517], ["O", 0.8227, 0.7088, 0.5374], ["Ta", 0.1153, 0.0789, 0.9173], ["La", 0.7905, 0.1038, 0.623], ["La", 0.155, 0.067, 0.5236], ["La", 0.7499, 0.0079, 0.5218], ["La", 0.9961, 0.7452, 0.505], ["O", 0.8661, 0.3946, 0.5586], ["O", 0.8485, 0.037, 0.7643], ["O", 0.5339, 0.7261, 0.6655], ["La", 0.345, 0.1001, 0.7308], ["O", 0.1765, 0.7116, 0.7826], ["O", 0.5181, 0.5696, 0.8809], ["O", 1.0, 0.0039, 0.6667], ["O", 0.3625, 0.1905, 0.6182], ["O", 0.5136, 0.0881, 0.6963], ["O", 0.6789, 0.5459, 0.5611], ["La", 0.3646, 0.3111, 0.5447], ["O", 0.2668, 0.8742, 0.7286], ["O", 0.3689, 0.8947, 0.9687], ["O", 0.2733, 0.2249, 0.4953], ["O", 0.7604, 0.1797, 0.6952], ["O", 0.3161, 0.6606, 0.6045], ["O", 0.6232, 0.0854, 0.4689], ["La", 0.0113, 0.8809, 0.6046], ["La", 0.0435, 0.0422, 0.7984], ["La", 0.9842, 0.5429, 0.9317], ["O", 0.1569, 0.4496, 0.9359], ["O", 0.7902, 0.624, 0.9426], ["O", 0.6816, 0.1411, 0.566], ["La", 0.5222, 0.5728, 0.6078], ["O", 0.4027, 0.7406, 0.7998], ["O", 0.4979, 0.6675, 0.5421], ["Ta", 0.1729, 0.3377, 0.7945], ["O", 0.686, 0.9538, 0.8651], ["O", 0.8695, 0.9878, 0.5767], ["O", 0.7247, 0.2625, 0.8867], ["O", 0.2541, 0.474, 0.5509], ["La", 0.3337, 0.0791, 0.8428], ["O", 0.4553, 0.5372, 0.7385], ["O", 0.7004, 0.5944, 0.6451], ["O", 0.517, 0.1483, 0.8648], ["O", 0.365, 0.4253, 0.9694], ["O", 0.1897, 0.3695, 0.6947], ["O", 0.1461, 0.0509, 0.5985], ["O", 0.6442, 0.7581, 0.5925], ["Ta", 0.6575, 0.6943, 0.5322], ["O", 0.5282, 0.366, 0.8311], ["Ta", 0.6281, 0.6113, 0.9201], ["O", 0.7036, 0.044, 0.9503], ["La", 0.7687, 0.5393, 0.8297], ["O", 0.2565, 0.1958, 0.7912], ["La", 0.2577, 0.8197, 0.9002], ["O", 0.3784, 0.8844, 0.4741], ["O", 0.5081, 0.3714, 0.5902], ["O", 0.9859, 0.1893, 0.9294], ["La", 0.3197, 0.4639, 0.9023], ["Ta", 0.6285, 0.2496, 0.8414], ["O", 0.4563, 0.4623, 0.6662], ["O", 0.1251, 0.0833, 0.7319], ["O", 0.1952, 0.3931, 0.8452], ["O", 0.6548, 0.6389, 0.4757], ["La", 0.4238, 0.8534, 0.5439], ["La", 0.6641, 0.3376, 0.5519], ["O", 0.1204, 0.6495, 0.4618], ["Ta", 0.7693, 0.0044, 0.8199], ["Ta", 0.3453, 0.4451, 0.709], ["La", 0.8572, 0.7983, 0.7611], ["O", 0.5265, 0.2046, 0.9523], ["O", 0.7054, 0.6978, 0.8761], ["O", 0.8721, 0.8749, 0.4658], ["O", 0.8118, 0.2402, 0.4941], ["La", 0.4413, 0.5357, 0.8058], ["O", 0.2733, 0.0438, 0.9112], ["Ta", 0.6996, 0.7752, 0.6468], ["Ta", 0.2802, 0.8309, 0.7848], ["O", 0.1374, 0.819, 0.6622]]}, "structure_after_r2scan": {"lattice_angstrom": [[11.81, 0.0, 0.0], [0.0, 11.81, 0.0], [0.0, 0.0, 33.529]], "sites_fractional": [["In", 0.9862, 0.9828, 0.4297], ["In", 0.2185, 0.2097, 0.4387], ["In", 0.0383, 0.5219, 0.4325], ["In", 0.2704, 0.7516, 0.4522], ["In", 0.4909, 0.99, 0.4425], ["In", 0.7161, 0.2131, 0.44], ["In", 0.5364, 0.5083, 0.4561], ["In", 0.7522, 0.7592, 0.4387], ["P", 0.1341, 0.3671, 0.395], ["P", 0.3739, 0.1191, 0.3967], ["P", 0.1369, 0.8618, 0.3977], ["P", 0.3894, 0.6167, 0.4072], ["P", 0.6252, 0.3751, 0.4014], ["P", 0.8643, 0.1236, 0.3939], ["P", 0.6193, 0.8727, 0.3962], ["P", 0.8762, 0.6247, 0.3973], ["In", 0.9973, 0.2497, 0.352], ["In", 0.2478, 0.9963, 0.3526], ["In", 0.0023, 0.7501, 0.3526], ["In", 0.2607, 0.5035, 0.3548], ["In", 0.4981, 0.2513, 0.3542], ["In", 0.7439, 0.9951, 0.351], ["In", 0.4952, 0.7424, 0.3544], ["In", 0.7492, 0.4966, 0.3537], ["P", 0.125, 0.125, 0.3082], ["P", 0.375, 0.375, 0.3082], ["P", 0.125, 0.625, 0.3082], ["P", 0.375, 0.875, 0.3082], ["P", 0.625, 0.125, 0.3082], ["P", 0.875, 0.375, 0.3082], ["P", 0.625, 0.625, 0.3082], ["P", 0.875, 0.875, 0.3082], ["In", 0.0, 0.0, 0.2642], ["In", 0.25, 0.25, 0.2642], ["In", 0.0, 0.5, 0.2642], ["In", 0.25, 0.75, 0.2642], ["In", 0.5, 0.0, 0.2642], ["In", 0.75, 0.25, 0.2642], ["In", 0.5, 0.5, 0.2642], ["In", 0.75, 0.75, 0.2642], ["P", 0.125, 0.375, 0.2201], ["P", 0.375, 0.125, 0.2201], ["P", 0.125, 0.875, 0.2201], ["P", 0.375, 0.625, 0.2201], ["P", 0.625, 0.375, 0.2201], ["P", 0.875, 0.125, 0.2201], ["P", 0.625, 0.875, 0.2201], ["P", 0.875, 0.625, 0.2201], ["In", 0.0, 0.25, 0.1761], ["In", 0.25, 0.0, 0.1761], ["In", 0.0, 0.75, 0.1761], ["In", 0.25, 0.5, 0.1761], ["In", 0.5, 0.25, 0.1761], ["In", 0.75, 0.0, 0.1761], ["In", 0.5, 0.75, 0.1761], ["In", 0.75, 0.5, 0.1761], ["P", 0.125, 0.125, 0.1321], ["P", 0.375, 0.375, 0.1321], ["P", 0.125, 0.625, 0.1321], ["P", 0.375, 0.875, 0.1321], ["P", 0.625, 0.125, 0.1321], ["P", 0.875, 0.375, 0.1321], ["P", 0.625, 0.625, 0.1321], ["P", 0.875, 0.875, 0.1321], ["In", 0.9968, 0.0071, 0.0871], ["In", 0.245, 0.2533, 0.0873], ["In", 0.9975, 0.4999, 0.0872], ["In", 0.2485, 0.7513, 0.0881], ["In", 0.5, 0.006, 0.0871], ["In", 0.747, 0.2516, 0.0856], ["In", 0.4966, 0.5058, 0.086], ["In", 0.7461, 0.7505, 0.0879], ["P", 0.1161, 0.372, 0.0414], ["P", 0.3816, 0.1428, 0.0433], ["P", 0.1334, 0.8886, 0.0455], ["P", 0.3609, 0.6255, 0.0408], ["P", 0.6267, 0.3849, 0.0405], ["P", 0.8753, 0.1281, 0.0386], ["P", 0.6215, 0.8757, 0.0425], ["P", 0.8746, 0.6291, 0.0443], ["In", 0.007, 0.2494, 0.99], ["In", 0.2636, 0.0104, 0.0013], ["In", 0.0056, 0.7628, 0.0055], ["In", 0.2174, 0.5094, 0.9948], ["In", 0.461, 0.3041, 0.9976], ["In", 0.7771, 0.9671, 0.9996], ["In", 0.4669, 0.7756, 0.0017], ["In", 0.7635, 0.505, 0.9944], ["O", 0.0447, 0.2354, 0.5365], ["La", 0.8522, 0.5779, 0.5978], ["Ta", 0.1084, 0.935, 0.7001], ["La", 0.8334, 0.2427, 0.7592], ["O", 0.3316, 0.0326, 0.5556], ["O", 0.6194, 0.6128, 0.7919], ["O", 0.4258, 0.8934, 0.8764], ["O", 0.8974, 0.6316, 0.7933], ["La", 0.5216, 0.2633, 0.6562], ["La", 0.087, 0.1974, 0.6694], ["O", 0.6197, 0.8526, 0.5189], ["O", 0.0922, 0.0961, 0.4583], ["O", 0.3831, 0.9759, 0.7865], ["O", 0.7431, 0.4067, 0.7135], ["O", 0.0281, 0.2488, 0.7965], ["La", 0.3299, 0.753, 0.6696], ["O", 0.554, 0.7172, 0.9515], ["O", 0.8888, 0.8923, 0.826], ["O", 0.8883, 0.8562, 0.9718], ["O", 0.6623, 0.1358, 0.8004], ["O", 0.9234, 0.2355, 0.6372], ["O", 0.1105, 0.6513, 0.9748], ["O", 0.0293, 0.8735, 0.7437], ["O", 0.0767, 0.4586, 0.7746], ["Ta", 0.2985, 0.0403, 0.613], ["O", 0.2953, 0.4155, 0.7665], ["La", 0.566, 0.7995, 0.8357], ["O", 0.3983, 0.2859, 0.7097], ["O", 0.256, 0.6345, 0.878], ["La", 0.6672, 0.0057, 0.7186], ["O", 0.9396, 0.4717, 0.866], ["O", 0.7635, 0.3376, 0.8154], ["La", 0.0768, 0.6005, 0.8299], ["O", 0.0003, 0.7009, 0.8871], ["Ta", 0.2204, 0.6249, 0.5613], ["O", 0.2616, 0.7244, 0.5204], ["La", 0.7187, 0.2442, 0.9531], ["O", 0.1432, 0.1186, 0.9751], ["O", 0.9575, 0.3123, 0.7095], ["O", 0.8775, 0.3791, 0.9706], ["O", 0.7317, 0.7581, 0.706], ["O", 0.0661, 0.6558, 0.5717], ["O", 0.113, 0.1353, 0.8644], ["O", 0.9863, 0.4427, 0.4841], ["O", 0.6799, 0.8919, 0.7854], ["O", 0.6373, 0.4659, 0.9468], ["La", 0.5223, 0.0201, 0.9236], ["Ta", 0.8294, 0.3446, 0.669], ["O", 0.24, 0.0321, 0.6704], ["O", 0.5171, 0.3946, 0.5019], ["O", 0.2036, 0.9075, 0.8284], ["La", 0.8685, 0.8268, 0.9007], ["O", 0.8733, 0.1144, 0.8358], ["O", 0.0657, 0.9322, 0.9134], ["O", 0.8522, 0.7612, 0.6294], ["O", 0.9177, 0.4751, 0.6552], ["La", 0.9427, 0.2755, 0.8652], ["O", 0.0704, 0.892, 0.5357], ["La", 0.0637, 0.4991, 0.7076], ["O", 0.2498, 0.5733, 0.693], ["O", 0.7144, 0.3268, 0.6288], ["O", 0.3679, 0.8951, 0.6168], ["O", 0.6928, 0.9352, 0.6532], ["La", 0.6288, 0.5784, 0.7136], ["Ta", 0.9358, 0.3269, 0.5162], ["O", 0.8218, 0.7084, 0.5363], ["Ta", 0.1139, 0.0796, 0.9177], ["La", 0.7876, 0.0998, 0.6225], ["La", 0.1517, 0.0699, 0.5256], ["La", 0.7487, 0.0071, 0.5214], ["La", 0.9956, 0.7472, 0.5052], ["O", 0.8667, 0.3972, 0.5584], ["O", 0.8432, 0.0341, 0.763], ["O", 0.5315, 0.7231, 0.6651], ["La", 0.3413, 0.0988, 0.7309], ["O", 0.1814, 0.7075, 0.7844], ["O", 0.5155, 0.5717, 0.8821], ["O", 0.9958, 0.9984, 0.6664], ["O", 0.3678, 0.1816, 0.6194], ["O", 0.5104, 0.0849, 0.6973], ["O", 0.6785, 0.5452, 0.5612], ["La", 0.3649, 0.3209, 0.5419], ["O", 0.2645, 0.871, 0.7288], ["O", 0.372, 0.8965, 0.9692], ["O", 0.2787, 0.2185, 0.4951], ["O", 0.7524, 0.1806, 0.6933], ["O", 0.3161, 0.6596, 0.6034], ["O", 0.6231, 0.087, 0.468], ["La", 0.0094, 0.8783, 0.605], ["La", 0.0417, 0.0404, 0.7983], ["La", 0.9837, 0.5431, 0.9312], ["O", 0.1558, 0.4462, 0.9374], ["O", 0.7916, 0.6215, 0.9435], ["O", 0.6802, 0.1391, 0.5654], ["La", 0.521, 0.569, 0.6078], ["O", 0.4053, 0.7406, 0.7992], ["O", 0.4958, 0.6629, 0.5404], ["Ta", 0.172, 0.3361, 0.7943], ["O", 0.6866, 0.9509, 0.8653], ["O", 0.8683, 0.9875, 0.5753], ["O", 0.723, 0.2626, 0.8865], ["O", 0.2464, 0.4767, 0.5485], ["La", 0.3327, 0.0765, 0.8429], ["O", 0.4492, 0.5395, 0.7377], ["O", 0.6999, 0.5947, 0.6452], ["O", 0.5146, 0.1503, 0.8656], ["O", 0.3663, 0.4264, 0.97], ["O", 0.1914, 0.3614, 0.6928], ["O", 0.1433, 0.0561, 0.5997], ["O", 0.6401, 0.756, 0.5916], ["Ta", 0.656, 0.6944, 0.5332], ["O", 0.5315, 0.3668, 0.8291], ["Ta", 0.6282, 0.6101, 0.9208], ["O", 0.7048, 0.0412, 0.9501], ["La", 0.766, 0.5341, 0.8292], ["O", 0.2551, 0.1932, 0.7915], ["La", 0.2511, 0.8186, 0.8999], ["O", 0.3788, 0.8853, 0.4741], ["O", 0.5044, 0.3692, 0.5889], ["O", 0.9839, 0.1887, 0.9297], ["La", 0.3184, 0.4643, 0.9027], ["Ta", 0.6274, 0.2483, 0.841], ["O", 0.4575, 0.459, 0.6662], ["O", 0.1208, 0.08, 0.7316], ["O", 0.1979, 0.3961, 0.8443], ["O", 0.6559, 0.6416, 0.4757], ["La", 0.422, 0.85, 0.5452], ["La", 0.6656, 0.3365, 0.5525], ["O", 0.1182, 0.6544, 0.4605], ["Ta", 0.766, 0.0015, 0.8191], ["Ta", 0.3434, 0.441, 0.7081], ["La", 0.8564, 0.7933, 0.7613], ["O", 0.5287, 0.2023, 0.9539], ["O", 0.7069, 0.6929, 0.8764], ["O", 0.8714, 0.8777, 0.4655], ["O", 0.8097, 0.2466, 0.4941], ["La", 0.4369, 0.5346, 0.8047], ["O", 0.2728, 0.0469, 0.9131], ["Ta", 0.6958, 0.7733, 0.6468], ["Ta", 0.2811, 0.8302, 0.7849], ["O", 0.1358, 0.8168, 0.6614]]}, "definitions": "The barrier for holes is the channel's valence edge less the insulator's, and that for electrons is the insulator's conduction edge less the channel's. By our own rule, the glass's valence edge passes over one filled level for every 20 anions, which in oxides usually puts it 0.2 to 0.7 eV under the highest, and with nitrogen can put it further. Its conduction edge passes over up to as many empty levels that are spread over fewer than ten atoms.", "run_times": ["r²SCAN and HSE06 on the channel's crystal in our DFT code (8 atoms): 28 s on 16 vCPUs (AMD EPYC).", "melt, quench and vibrations of the glass with PET-MAD, 6 runs (95 atoms): 2,157 to 3,503 s each on 4 vCPUs (AMD EPYC).", "r²SCAN relaxation of the glass in our DFT code, 6 runs (95 atoms): 153 to 1,189 s each on 16 vCPUs (AMD EPYC, Intel Xeon).", "levels of the glass in our DFT code, once with HSE06 and twice with dielectric-dependent PBE0, 6 runs (95 atoms): 379 to 467 s each on 16 vCPUs (AMD EPYC, Intel Xeon).", "melt and quench of the insulator on the channel with PET-MAD, 10 runs (229 atoms): 446 to 1,951 s each on 16 vCPUs (AMD EPYC, Intel Xeon).", "r²SCAN relaxation of the stack in our DFT code, 10 runs (229 atoms): 305 to 992 s each on 16 vCPUs (AMD EPYC, Intel Xeon)."]}